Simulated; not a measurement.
{"fragment": "SiCl4", "formula": "SiCl4", "covered_by": "Si*, 21 in the cell, or 13.7 a nm²", "face": "NbSi₂(10-12)", "about": "Part of a network of reactions for the thermal atomic layer deposition of NbSi2 on itself. The slab was cut from the crystal at rev-vdW-DF2's lattice (a = 4.810, c = 6.607 Å), and is 7.6 Å thick, with its lowest 52% of atoms held and Si outermost. In rev-vdW-DF2 it had the lowest surface energy, by only 1 to 3%, of 24 endings of 6 low-index faces that aren't polar, each in its smallest cell, at chemical potentials midway between those of the film's equilibria with its two neighbouring solids. In rev-vdW-DF2's tests of this slab with Cl, CO and an adatom, a finer k-mesh than the energies' moved an energy of adsorption by up to 0.006 eV (0.5%), a wider cell (where the site was the same) by 0.01 eV (1.0%), and more held layers by 0.03 eV (2.5%), where the percentages are of those energies' mean size.", "method": "Plane-wave PAW DFT in our DFT code. rev-vdW-DF2 made the structures and vibrations, from starts that learned potentials proposed, and r²SCAN+rVV10, optB88-vdW and RPBE are single points on those structures. optB88-vdW is close kin to rev-vdW-DF2, so their agreement shows little. RPBE has no dispersion, so it binds large fragments too weakly, to the slab and to each other. A star marks what is adsorbed. Energies are electronic, with no zero-point energy unless they say so. PET-MAD ran with D3 dispersion. The slab is Nb27Si60, with its lowest 45 atoms held, in a cell of 1.53 nm² by 27.5 Å, with a dipole correction. Its k-mesh is 2×2 shifted for structures and 3×3 shifted for energies, which are extrapolated from a Gaussian smearing of 0.2 eV. Each energy had a search for lower electronic states. rev-vdW-DF2's also tested for a magnet, and the other methods have spin only where it found one. In a bond or a structure the slab's atoms are marked (s) and the layer's (l), and z is from the slab's highest atom under the layer alone. Atoms count as bonded within 1.22 times the sum of their covalent radii plus 0.1 Å, and hollows of different stacking aren't told apart. Wavenumbers are with the slab held still, so by the reduced mass the stretch of a bond to one of its atoms is too low, by up to about half where that atom is much the lighter. The layer is held still too, so the stretch of a heavy atom's bond to one of its light atoms can be several times too low. The layer serves as the surface. Its atoms stay near their places in the lowest arrangement found in which all touch the slab, and none of the slab's moves by over about 1.8 Å. Each energy is taken against that layer alone. Whatever the equation names is added to the whole layer. Whether such a layer would form, or last at a process's temperature, isn't tested here.", "the_layer_alone_in_rev-vdW-DF2": {"copies_by_their_bonds": {"Si to 1 Nb and 1 Si": 9, "Si to 1 Si": 4, "Si to 2 Nb and 2 Si": 2, "Si to 1 Nb and 3 Si": 2, "Si to 1 Nb and 2 Si": 2, "Si to 2 Nb and 1 Si": 1, "Si to 2 Si": 1}, "contacts_of_bonding_length_between_copies": {"Si–Si": 29}}, "known_errors": ["Against 9 binding energies of H, O and small molecules on Ru, Rh and Ir, derived from measurements, the mean absolute error was 0.33 eV (29% of the mean size) in rev-vdW-DF2, 0.49 (43%) in r²SCAN+rVV10, 0.33 (29%) in optB88-vdW and 0.29 (25%) in RPBE. In rev-vdW-DF2, all of them were too strong. RPBE's error is mostly that of NH₃ and two alkanes, which it binds too weakly or not at all. In rev-vdW-DF2, 7 differences between them of over 0.2 eV (0.61 on average) were 25% off, and 100% had the right sign. So rev-vdW-DF2 missed our pass mark (0.2 eV and 25%, with differences under 50% off and 85% right in sign). Trends between faces are barely tested. No measured case had a halogen, a precursor or a large ligand, or was on Mo or a compound.", "That check is of clean faces. Among spectators only two values were checked, water's binding among O on Ru and CO's barrier to burning among O on Rh (with 0.44 of a layer, against the measured 0.5), and the mean absolute error was 0.18 eV (20% of the mean size) in rev-vdW-DF2, 0.33 (37%) in r²SCAN+rVV10, 0.18 (21%) in optB88-vdW and 0.27 (30%) in RPBE. These are too few for a pass.", "A lower arrangement may exist. A fragment that is no step's reactant has seldom had such a start.", "Of 161 random states and tops on covered faces, a search twice as long from another seed found one lower by over 0.1 eV for 29 (18%), by 1.12 eV at most, and only a higher one for 25. It found one for 1 of the 2 that had none.", "In 14 random cases with no spin in the narrower cells, VASP's r²SCAN+rVV10 gave the saddles' heights over their two ends within 0.008 eV of this program's on average (1.0% of their mean size), and 0.04 eV at worst."], "search": "The learned potential PET-MAD relaxed 112 starts, and then 96 changes to the lowest. The starts brought the free molecule down onto the layer, so a lower form may lie behind a barrier. Another learned potential relaxed the lowest again, with more starts. DFT relaxed 5 of the proposed structures.", "reaction": "SiCl4(g) → SiCl4*", "its_energy_eV": {"covered": {"rev-vdW-DF2": -0.46, "r²SCAN+rVV10": -0.45, "optB88-vdW": -0.58, "RPBE": 0.26, "range": "0.84 eV, 192% of their mean size (0.13 eV without RPBE)", "signs": "differ, but only by RPBE's"}, "clean": {"rev-vdW-DF2": -0.41, "r²SCAN+rVV10": -0.41, "optB88-vdW": -0.52, "RPBE": 0.22}}, "rise_from_the_clean_face_eV": {"rev-vdW-DF2": -0.06, "r²SCAN+rVV10": -0.04, "optB88-vdW": -0.07, "RPBE": 0.04, "range": "0.11 eV, of values near zero (0.03 eV without RPBE)", "signs": "differ, but only by RPBE's"}, "in_rev-vdW-DF2": {"bonded": "no bond to the slab", "bonded_on_the_clean_face": "no bond to the slab", "bonds_to_the_slab_Å": "none, and the nearest contact is 3.67 Å", "own_bonds_Å": {"Cl1–Si2": 2.03, "Si2–Cl3": 2.04, "Si2–Cl4": 2.04, "Si2–Cl5": 2.04}, "bader_charge_e": -0.05, "bader_charges_e": {"Cl1": -0.71, "Si2": 2.86, "Cl3": -0.73, "Cl4": -0.74, "Cl5": -0.73}, "work_function_eV": {"the_layer_alone": 4.68, "with_it": 4.59}, "wavenumbers_cm-1": "13 16 23 27 35 36 138 139 203 206 207 394 575 579 592", "structure_Å": "Cl1 0.00 0.00 7.11; Si2 -0.07 -0.60 5.17; Cl3 1.28 -2.10 4.87; Cl4 0.39 0.98 3.96; Cl5 -1.95 -1.27 4.74"}, "run_times": ["a search for a fragment's layers with the learned potential PET-MAD (120 atoms): 4,608 s on 16 vCPUs (AMD EPYC).", "anneals by molecular dynamics, and relaxations with a learned potential, and not DFT (108 atoms): 109 s on one shared H100.", "relaxations with a learned potential, and not DFT, 2 runs (108 to 113 atoms): 1 to 20 s each on one shared H100.", "rev-vdW-DF2 relaxation of a slab in our DFT code, 9 runs (108 to 113 atoms): 69 to 285 s each on 16 vCPUs (AMD EPYC).", "rev-vdW-DF2 single point on a slab in our DFT code, with a search for lower electronic states, 4 runs (108 to 113 atoms): 25 to 242 s each on 16 vCPUs (AMD EPYC).", "a search for a fragment's poses with the learned potential PET-MAD (113 atoms): 652 s on 16 vCPUs (AMD EPYC).", "r²SCAN+rVV10 single point on a slab in our DFT code, with a search for lower electronic states, 2 runs (108 to 113 atoms): 178 to 526 s each on 16 vCPUs (AMD EPYC, Intel Xeon).", "optB88-vdW single point on a slab in our DFT code, with a search for lower electronic states, 2 runs (108 to 113 atoms): 70 to 140 s each on 16 vCPUs (AMD EPYC, Intel Xeon).", "RPBE single point on a slab in our DFT code, with a search for lower electronic states, 2 runs (108 to 113 atoms): 42 to 109 s each on 16 vCPUs (AMD EPYC, Intel Xeon).", "rev-vdW-DF2 force constants of an adsorbate by finite differences in our DFT code (113 atoms): 543 s on 16 vCPUs (AMD EPYC)."]}